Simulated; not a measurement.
{"formula": "BaPtPuO6", "space_group": "P-31c", "property": "band gap", "method": {"name": "HSE06, without phonons or spin–orbit coupling", "program": "dft", "known_error": "We have no test on such magnets, and in our tests on four magnetic dioxides of actinides HSE06 missed the measured gap by 0.3 eV on average."}, "notes": ["The least direct gap is taken within one spin.", "Spin–orbit coupling, which is left out, splits a partly filled f shell, and may change this gap markedly.", "The remaining notes are on the crystal's structure and ground state.", "A partly filled 5f shell has several states in r²SCAN, and a calculation can end in one that is up to 0.1 eV per atom above the lowest, with another gap and another ranking of the magnetic orders.", "r²SCAN puts the filled 5f levels of plutonium too high and the empty ones too low, so the real gap may be much wider than r²SCAN's, as it was by 1.5 to 2 eV in our tests of three dioxides.", "r²SCAN can choose the wrong magnetic order, or give one to a crystal that really has none."], "caution": "Some of these results are doubtful; see the notes after them.", "values": {"band_gap_eV": 2.01, "gap_type": "indirect", "valence_top_at": "Γ", "conduction_bottom_at": "M", "least_direct_gap_eV": 2.1, "least_direct_gap_at": "Γ", "band_gap_with_spin_orbit_eV": null}, "structure": {"cell": {"a": 5.338, "c": 11.898}, "sites": [["Ba", "2b", 0, 0, 0], ["Pt", "2c", "1/3", "2/3", 0.25], ["Pu", "2d", "2/3", "1/3", 0.25], ["O", "12i", 0.0091, 0.3676, 0.1546]], "relaxed_in": "r²SCAN", "starting_structure": "a calculated one from the Alexandria database"}, "ground_state": {"method": "r²SCAN", "program": "dft", "energy_above_hull_meV_per_atom": 86, "band_gap_eV": 0.76, "band_gap_with_spin_orbit_eV": 0.68, "magnetic_order": "ferromagnetic", "kind_of_order_is_decided_in_this_method": false}, "notes_on_the_results": {"notes": ["Both edges belong to the majority spin.", "HSE06's state is the lower of two that were found with the d or f orbitals filled differently, by 48 meV per atom.", "HSE06 with spin–orbit coupling isn't set up here for magnets. The change that the coupling makes in r²SCAN would leave a gap of 1.94 eV, but what it does to this partly filled shell there needn't hold in HSE06.", "The remaining notes are on the crystal's structure and ground state.", "The ground state's moments on plutonium are the spins alone, without the orbital moments that spin–orbit coupling brings. The real moments on plutonium, and their order, may be quite different, or they may vanish.", "The magnetic order is undecided, since the lowest states are too close to rank with confidence.", "The gap depends on the order: in r²SCAN and on the same k-points, another state, with opposed spins and no net moment, has a gap that is 0.06 eV wider.", "A distortion to a lower symmetry strains the crystal by up to 0.4% and shifts atoms by up to 0.04 Å, which is averaged out in the structure that is given."]}, "run_times": {"this_property": ["HSE06 single point with band energies, 2 runs (18 atoms, 30 k-points, bands at 5 k-points, spin-polarised): 9.2 to 16 min each on 16 vCPUs (Intel Xeon).", "PBEsol+U single point, 2 runs (18 atoms, 12 k-points, spin-polarised): 29 to 41 s each on 4 vCPUs (Intel Xeon).", "PBEsol+U search for the lowest filling of the orbitals (18 atoms, 12 k-points, spin-polarised, light settings): 2.7 min on 4 vCPUs (Intel Xeon).", "HSE06 single point with band energies, with its SCF unconverged (18 atoms, 30 k-points, bands at 5 k-points, spin-polarised): 2.1 min on 16 vCPUs (Intel Xeon).", "Together these used 7.6 vCPU-hours."]}}